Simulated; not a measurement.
{"formula": "HfTi3Bi", "space_group": "C2/m", "property": "altermagnetism and spin splitting", "method": {"name": "r²SCAN", "program": "dft", "known_error": "Its classing of a given order agreed with a second analysis for all 137 antiferromagnets in our tests, so it is as sure as the calculated order and structure."}, "notes": ["The values leave out spin–orbit coupling."], "caution": "The crystal's structure or ground state is in some doubt; see the notes after the results.", "values": {"is_altermagnet": false, "largest_spin_moment_within_a_sphere_μB": 0.89}, "structure": {"cell": {"a": 15.682, "b": 3.688, "c": 7.087, "beta": 99.5}, "sites": [["Hf", "4i", 0.102, 0, 0.044], ["Ti", "4i", 0.0896, 0, 0.5125], ["Ti", "4i", 0.3054, 0, 0.6372], ["Ti", "4i", 0.4898, 0, 0.7501], ["Bi", "4i", 0.3106, 0, 0.2169]], "relaxed_in": "r²SCAN", "starting_structure": "a calculated one from the Alexandria database"}, "ground_state": {"method": "r²SCAN", "program": "dft", "energy_above_hull_meV_per_atom": 6, "magnetic_order": "antiferromagnetic"}, "notes_on_the_results": {"notes": ["In the calculated order, spins are opposed in all of the Ti2–Ti3 pairs at 2.87 Å and in half of the Ti2–Ti2 pairs at 3.01 Å. An element's sites are numbered as they come in the structure. The real crystal's pattern can be another.", "It isn't an altermagnet, since a translation takes one spin's atoms to the other's, which makes the two spins' bands the same at every k-point. None of the orders that were searched is one.", "The remaining notes are on the crystal's structure and ground state.", "Only some starts reach its moments, and DFT often gives such a metal moments that the real one lacks, so this one's may not be real."]}}